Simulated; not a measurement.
{"formula": "SrLaAgTe3", "space_group": "C2/m", "property": "spin–orbit splittings at the band edges", "method": {"name": "r²SCAN with spin–orbit coupling", "program": "dft", "known_error": "In our tests on 11 semiconductors with no atom heavier than tellurium, r²SCAN's split-off energies were typically 5% under the measured ones (in Carrier and Wei, arXiv:cond-mat/0403409), while its gaps are usually too narrow, and its spin splittings have had only one test against measurement (Sakano et al., arXiv:1205.3005)."}, "notes": ["The bands, and so the gap, were made self-consistent with spin–orbit coupling, with no atom moved.", "The crystal has an inversion, which with time reversal keeps every level twofold, so no band's spins are split.", "Coordinates of k are in the reciprocal axes of the conventional cell.", "The remaining notes are on the crystal's structure and ground state.", "r²SCAN+rVV10 puts Cu's and Ag's filled d levels too high, so such a compound's gap is typically 0.6 to 1.1 eV too narrow, and can close.", "With spin–orbit coupling a gap in r²SCAN+rVV10 is usually too narrow, so it needn't be nearer the real one than the gap without."], "caution": "Some of these results are doubtful; see the notes after them.", "values": {"r²SCAN_gap_without_the_coupling_eV": 0.95, "r²SCAN_gap_with_the_coupling_eV": 0.84, "valence_top_at": "Γ", "conduction_bottom_at": "zone-boundary point k = (1, 0, 0)", "valence_spin_splitting_meV": 0, "valence_spin_splitting_coefficient_α_eV_Å": 0, "conduction_spin_splitting_meV": 0, "conduction_spin_splitting_coefficient_α_eV_Å": 0}, "structure": {"cell": {"a": 20.194, "b": 4.503, "c": 9.071, "beta": 103.37}, "sites": [["Ag", "4i", 0.0376, 0, 0.711], ["Sr", "4i", 0.3757, 0, 0.9316], ["La", "4i", 0.3363, 0, 0.4093], ["Te", "2a", 0, 0, 0], ["Te", "2d", 0, 0.5, 0.5], ["Te", "4i", 0.1716, 0, 0.3461], ["Te", "4i", 0.1802, 0, 0.8455]], "relaxed_in": "r²SCAN+rVV10", "starting_structure": "a calculated one from the Open Quantum Materials Database"}, "ground_state": {"method": "r²SCAN+rVV10", "program": "dft", "energy_above_hull_meV_per_atom": 62, "magnetic_order": "none"}, "notes_on_the_results": {"notes": ["Without the coupling, the valence edge at Γ has three levels within 353 meV. With it, the second pair of levels there lies 197 meV lower than the first, and the third 583 meV lower. The closest fit to one threefold level has a split-off energy of 420 meV. That doesn't count as a value, since levels so far apart may be unrelated, and fit by chance.", "Without the coupling, the conduction edge isn't a threefold level that lies clear of the other bands, so it gets no split-off energy."]}, "run_times": {"this_property": ["r²SCAN single point, 2 runs (12 atoms): 10 s (24 k-points) and 28 s (96 k-points) on 4 vCPUs (Intel Xeon).", "r²SCAN single point with band energies (12 atoms, 60 k-points, bands at 86 k-points): 11 s on 16 vCPUs (AMD EPYC).", "r²SCAN single point with band energies (12 atoms, 60 k-points, bands at 10 k-points): 22 s on 4 vCPUs (Intel Xeon).", "r²SCAN+SOC single point with band energies (12 atoms, 36 k-points, with a search for the band edges over many further k-points): 21 s on 16 vCPUs (Intel Xeon).", "Together these used 13 vCPU-minutes."]}}